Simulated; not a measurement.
{"formula": "CoSb3(PO4)6", "space_group": "P1", "property": "relaxed structure and formation energy", "method": {"name": "r²SCAN+U (U = 2.3 eV on Co)", "program": "dft", "known_error": "On oxides and halides with a U in our tests, it missed measured formation enthalpies by 0.03 eV per atom and volumes by 1% on average. Its competing phases and elements may have used any of our builds. Put on one zero, their energies agreed within 0.13 meV per atom in nine of ten, but about one magnetic run in fifty ended in another state."}, "notes": ["A learned potential took the relaxation's first steps, and DFT finished it. No distortion of lower symmetry was looked for, except any that an order of spins or orbitals brings, so the crystal may be unstable against one.", "The values with spin–orbit coupling rest on a further run, with no atom moved and the spins started along c. All the others leave it out.", "The hull is built from a list of measured and predicted phases of these elements, in the same method. Most of those were relaxed by a learned potential and then loosely by DFT, which in a few left the potential's cell as it was.", "The energies of the metals with a U, and of O₂, F₂ and Cl₂, each have a shift that is fitted to measured formation enthalpies.", "A label such as Sb1 counts that element's sites, in the structure's order.", "The formation energy is relative to Co's fitted energy, rhombohedral Sb, black P (measured enthalpies usually start from red P or else from white P, which lies higher) and O₂'s fitted energy.", "In our tests on oxides, the gap in r²SCAN with a U missed measured ones by 0.5 eV on average, and was about as often too wide as too narrow.", "r²SCAN+U can choose the wrong magnetic order, or give one to a crystal that really has none.", "With a U, an order of the d orbitals can distort a crystal far more than it really does."], "caution": "Some of these results are doubtful; see the notes after them.", "structure": {"cell": {"a": 8.265, "b": 8.278, "c": 8.822, "alpha": 62.26, "beta": 62.41, "gamma": 60.1}, "sites": [["Co", "1a", 0, 0, 0], ["Sb", "1a", 0.2821, 0.2871, 0.1467], ["Sb", "1a", 0.4911, 0.4931, 0.5239], ["Sb", "1a", 0.7901, 0.7913, 0.6279], ["P", "1a", 0.1003, 0.3912, 0.8227], ["P", "1a", 0.1744, 0.8962, 0.3225], ["P", "1a", 0.39, 0.6865, 0.8244], ["P", "1a", 0.6044, 0.1767, 0.3237], ["P", "1a", 0.6834, 0.1034, 0.8255], ["P", "1a", 0.8945, 0.6049, 0.3224], ["O", "1a", 0.014, 0.2609, 0.8416], ["O", "1a", 0.0294, 0.3946, 0.3133], ["O", "1a", 0.1266, 0.3526, 0.0006], ["O", "1a", 0.1456, 0.9428, 0.1495], ["O", "1a", 0.2594, 0.885, 0.8424], ["O", "1a", 0.2615, 0.0317, 0.3073], ["O", "1a", 0.3027, 0.3602, 0.6757], ["O", "1a", 0.3185, 0.6826, 0.3728], ["O", "1a", 0.3521, 0.5205, 0.0003], ["O", "1a", 0.36, 0.6647, 0.6743], ["O", "1a", 0.3951, 0.2624, 0.3115], ["O", "1a", 0.5176, 0.1308, 0.0005], ["O", "1a", 0.6089, 0.6504, 0.7783], ["O", "1a", 0.6135, 0.982, 0.481], ["O", "1a", 0.6231, 0.3218, 0.374], ["O", "1a", 0.6531, 0.9644, 0.7778], ["O", "1a", 0.6638, 0.3028, 0.6756], ["O", "1a", 0.6802, 0.6245, 0.3726], ["O", "1a", 0.7565, 0.1493, 0.1517], ["O", "1a", 0.8808, 0.0187, 0.8486], ["O", "1a", 0.923, 0.6176, 0.4785], ["O", "1a", 0.9442, 0.7533, 0.1486], ["O", "1a", 0.967, 0.6109, 0.7743], ["O", "1a", 0.979, 0.9266, 0.4774]], "relaxed_in": "r²SCAN+U (U = 2.3 eV on Co)", "before_relaxation": {"source": "a calculated one from the Alexandria database", "space_group": "R3", "cell": {"a": 8.396, "c": 22.491}, "sites": [["Co", "3a", 0, 0, 0], ["Sb", "3a", 0, 0, 0.2082], ["Sb", "3a", 0, 0, 0.5066], ["Sb", "3a", 0, 0, 0.7147], ["P", "9b", 0.0021, 0.709, 0.6074], ["P", "9b", 0.0489, 0.3795, 0.773], ["O", "9b", 0.007, 0.2004, 0.0486], ["O", "9b", 0.0301, 0.8288, 0.9478], ["O", "9b", 0.0802, 0.8581, 0.5571], ["O", "9b", 0.0867, 0.8653, 0.2591], ["O", "9b", 0.1482, 0.6887, 0.3328], ["O", "9b", 0.1657, 0.469, 0.4365], ["O", "9b", 0.1898, 0.4415, 0.8258], ["O", "9b", 0.1936, 0.4468, 0.1219]]}}, "values": {"formation_energy_eV_per_atom": -2.1, "energy_above_hull_meV_per_atom": 0, "band_gap_eV": 2.08, "gap_is_direct": true, "least_direct_gap_eV": 2.08, "density_g_per_cm3": 3.74, "volume_Å3_per_atom": 12.99, "magnetic_order": "ferromagnetic", "kind_of_order_is_decided_in_this_method": false, "net_moment_μB_per_formula_unit": 4.0, "formation_energy_with_spin_orbit_eV_per_atom": -2.096, "band_gap_with_spin_orbit_eV": 2.06, "dimensions_of_bonding": 3, "is_polar": true, "nearest_neighbours_Å": {"P–O": 1.48, "Co–O": 1.91, "Sb–O": 1.95}, "neighbours": {"Co": "6 O at 1.91 to 2.00 Å [CoO₆ octahedron, angles 84 to 98°]", "Sb1, Sb2 and Sb3": "6 O at 1.95 to 1.97 Å [SbO₆ octahedron, angles 84 to 101°]", "P1, P2, P3, P4, P5 and P6": "4 O at 1.48 to 1.56 Å", "O1, O4, O5, O19, O20 and O22": "1 P at 1.48 to 1.49 Å and 1 Co at 1.91 to 2.00 Å (P–O–Co 136 to 155°)", "O2, O3, O6, O7, O8, O9, O10, O11, O12, O13, O14, O15, O16, O17, O18, O21, O23 and O24": "1 P at 1.54 to 1.56 Å and 1 Sb at 1.95 to 1.97 Å (P–O–Sb 133 to 154°)"}, "lowest_mixture_of_other_formulas": [{"formula": "SbO(PO4)", "space_group": "C2/c", "share_of_atoms": 0.618, "formation_energy_eV_per_atom": -2.045, "structure_is_from": "the Materials Project"}, {"formula": "CoP3O9", "space_group": "Pbcm", "share_of_atoms": 0.382, "formation_energy_eV_per_atom": -2.154, "structure_is_from": "the Materials Project"}], "energy_above_that_mixture_meV_per_atom": -14}, "notes_on_the_results": {"notes": ["Another state ties with parallel spins, which are shown by convention.", "The crystal's structure is within 0.1 Å of space group R3.", "The crystal's relaxation began in space group R3 with 34 atoms in the primitive cell, and didn't keep that symmetry.", "Through its 6 O, Co shares corners with 6 P. Through its 6 O, each Sb shares corners with 6 P. Through its 4 O, each P shares corners with 1 Co and 3 Sb.", "Another structure of this formula, one from the Materials Project in space group R3 too, lies 1 meV per atom below the crystal, which counts as a tie, and has nearly the same volume.", "The relaxed crystal is itself among the listed phases, one from Alexandria.", "The magnetic order is undecided, since the lowest states are too close to rank with confidence. The spins lie 8.3 Å or more apart and hardly couple, so they would be paramagnetic at all but the lowest temperatures.", "Occupations of the d shells' natural orbitals, out of 1 for each spin, with U = 2.3 eV on Co: Co, majority 1.00 × 3, 0.99 × 2 and minority 1.00, 0.30, 0.20, 0.13 × 2.", "The electrons with a U may settle in several states, and this is the lowest that a search found in this cell. The orbitals with a U have less symmetry than the starting structure, and the atoms were free to follow.", "The band gap is direct, at the zone-boundary point k = (0.5, 0.5, 0). Both edges of the gap belong to the minority spin. Here k is in the reciprocal axes of the conventional cell."]}, "run_times": {"relaxation_and_ground_state": ["The learned potential PET-OMat, first guess at the structure, which DFT may not use (34 atoms): 9 s on 4 vCPUs (AMD EPYC).", "r²SCAN+U single point, 22 runs: from 7 s (34 atoms, 3×3×3 k-mesh, light settings) to 5.5 min (68 atoms, 54 k-points, spin-polarised) on 16 vCPUs (AMD EPYC), summing to 16 min.", "r²SCAN+U search for the lowest filling of the orbitals, 3 runs (34 atoms, spin-polarised, light settings): from 2.6 min (8 k-points) to 11 min (9 k-points) on 4 vCPUs (AMD EPYC), summing to 21 min.", "r²SCAN+U relaxation, 6 runs (34 atoms): from 46 s (108 k-points, 2 steps) to 4.5 min (3×3×3 k-mesh, spin-polarised, 17 steps) on 16 vCPUs, summing to 13 min.", "r²SCAN+U single point with band energies, 3 runs (34 atoms, spin-polarised): from 34 s (3×3×3 k-mesh, bands at 18 k-points) to 3.0 min (108 k-points, bands at 120 k-points) on 16 vCPUs (AMD EPYC), summing to 5.4 min.", "r²SCAN+U+SOC single point with band energies (34 atoms, 3×3×3 k-mesh, bands at 18 k-points): 2.4 min on 16 vCPUs (AMD EPYC).", "Together these used 11 vCPU-hours."]}}